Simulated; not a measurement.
{"material": "amorphous SiO₂/largely crystalline HfO₂ with an oxide layer of 75% Ga and 25% W", "family": "dipole layers between amorphous silica and largely crystalline hafnia", "design": {"dopant": "W", "codopant": "Ga", "share": 75}, "added_cations_1e14_per_cm2": {"Ga": 5.44, "W": 1.81}, "method": "Learned potentials made this structure. NEP89 quenched the two films, and PET-MAD relaxed them, and then, with every mass set to 25 u, melted the middle of the stack at 5000 K, held it at 3200 K for 4.5 ps, cooled it to 1400 K in 9 ps and then to 100 K, and relaxed it. r²SCAN at 500 eV (PAW, Γ point, dipole correction) then relaxed it for up to 12 steps, towards 0.12 eV/Å. Atoms tagged 0 stayed where the potentials put them, and those tagged 2 moved as one body. The undoped stacks' and crystalline oxides' values were calculated beforehand in the DFT code, with the same PAW files. A threshold shift is the vacuum step of a blank, which is the same stack with a layer of HfO₂, less this stack's.", "check_against_measurements": "This method missed its check: for six elements, differences between mean shifts were 0.32 V off, where 0.25 was allowed and predicting no change gives 0.44. That supports a large change's direction, and not its size. The other quantities are unchecked. No measured shift was compared for Ga. No measured shift was compared for W.", "limits": "There is no silicon channel, gate metal or fixed charge, and the layer was put at the interface by hand. The potentials have no explicit long-range electrostatics. PET-MAD's energies favour large dipoles more than r²SCAN's do, so it probably exaggerates differences between layers. The slab's free faces can set its gap. The melt's height is fixed by an assumed volume for each oxide, which the added thickness mostly repeats.", "note": "This is one small glass. Its step scatters from glass to glass by 0.6 to 1.2 V, depending on the layer, so only the mean of many is a prediction. A state's shares are as the DFT code divides it among the atoms, and another division would give other shares.", "zero_of_the_shifts": "The blank only adds HfO₂ to HfO₂, which should shift nothing, yet its vacuum step lies 0.26 ± 0.05 V from that of the stack with no layer, for an unknown cause. So the zero of these shifts is unsure by about that much, and those from the blank were mostly more negative than the measured ones.", "threshold_shift_of_all_cells_V": {"mean": 0.185, "standard_error": 0.071, "cells": 127, "mean_from_the_stack_with_no_layer": 0.453}, "r2SCAN": {"vacuum_step_hafnia_less_silica_eV": -2.61, "slab_gap_eV": 3.109, "highest_filled_state_shares": {"O": 0.96, "Si": 0.03, "Hf": 0.0, "Ga": 0.01, "W": 0.0}, "lowest_empty_state_shares": {"O": 0.42, "Si": 0.01, "Hf": 0.07, "Ga": 0.04, "W": 0.46}, "threshold_shift_V": 1.814, "largest_force_left_eV_per_angstrom": 0.05, "dopants": {"Ga": {"effective_coordination_number": 3.9, "oxygen_bond_angstrom": 1.859, "share_of_its_oxygens_on_Si": 0.36, "share_of_its_oxygens_on_Hf": 0.59}, "W": {"effective_coordination_number": 4.08, "oxygen_bond_angstrom": 1.805, "share_of_its_oxygens_on_Si": 0.12, "share_of_its_oxygens_on_Hf": 0.5}}, "Si_O_Si_bridges": 43, "oxygens_on_one_Si": 10, "O_O_bonds": 0}, "structure_from_the_learned_potentials": {"cell_angstrom": [10.5, 10.5, 29.0], "elements": "O Si O O Si O O O Si O O O Si Si O O Si O O Si Si Si O O O O O O O Si Si O O Si O Si Si O Si O O O O O O O Si O O Si O Si O Si O Si O O O Si O O O Si O O Si Si O O O O O O Hf O O Hf O Hf O Hf O O Hf O O O O O O Hf O O Hf Hf O O Hf O Hf O O O O O O Hf Hf Hf O Hf O Hf Hf O Hf O O O O Hf O O O Hf Hf O O Hf O O O Hf O O Hf O O O Hf O O O O O O O O Ga O O Ga Ga Ga Ga O O W W O O O O O Ga O", "tags": "11101001111001111000000001101101110011010000100011111010011010010000101122212222121121212211212111112211211111222112112211221221122212111222122111111111111111111111111", "positions_angstrom": [[0.881, 7.194, 10.188], [0.468, 8.592, 10.874], [5.927, 6.101, 9.097], [5.727, 4.44, 7.262], [4.277, 6.091, 12.681], [9.86, 3.636, 5.862], [4.069, 10.345, 7.6], [7.287, 7.954, 10.334], [2.884, 0.329, 13.742], [6.902, 3.843, 9.631], [2.893, 5.88, 11.89], [3.89, 1.062, 5.258], [5.192, 7.603, 6.046], [5.949, 0.984, 10.881], [0.251, 8.466, 12.469], [3.158, 5.942, 9.139], [1.542, 6.076, 9.242], [2.062, 2.992, 5.611], [9.553, 6.292, 6.02], [6.739, 4.906, 8.419], [4.602, 10.347, 6.055], [10.162, 10.208, 6.488], [0.714, 2.523, 7.798], [4.682, 3.587, 5.174], [3.867, 2.398, 7.516], [3.974, 9.654, 13.788], [8.969, 4.189, 14.095], [0.279, 1.008, 5.69], [9.022, 2.436, 9.16], [8.412, 8.583, 9.335], [3.622, 2.554, 5.897], [1.209, 4.72, 10.066], [2.421, 3.32, 11.958], [5.791, 8.299, 10.91], [6.201, 0.14, 6.223], [4.479, 6.776, 8.89], [1.722, 4.698, 11.628], [0.612, 1.395, 10.226], [4.22, 1.172, 8.542], [3.13, 1.11, 9.732], [7.399, 4.626, 5.286], [4.439, 8.884, 5.348], [8.222, 4.952, 7.733], [5.248, 6.187, 5.251], [5.636, 1.194, 9.277], [1.017, 6.368, 7.727], [5.783, 4.693, 5.669], [9.318, 7.638, 8.356], [0.439, 5.019, 12.561], [9.311, 4.887, 12.675], [5.795, 9.887, 11.254], [1.948, 0.592, 10.685], [1.673, 9.533, 10.38], [8.778, 4.847, 6.186], [7.235, 0.048, 15.842], [7.301, 9.563, 6.725], [8.658, 9.953, 5.947], [8.643, 6.369, 12.712], [4.066, 6.639, 14.215], [10.303, 7.266, 7.111], [7.459, 1.591, 10.993], [10.142, 0.188, 8.042], [4.367, 7.405, 7.416], [8.06, 2.961, 10.36], [7.586, 9.566, 8.328], [0.325, 8.695, 6.457], [10.347, 1.604, 8.809], [0.586, 2.57, 6.182], [8.779, 3.93, 11.452], [6.732, 8.081, 6.323], [9.531, 9.175, 10.335], [4.587, 8.081, 9.849], [8.808, 9.452, 21.812], [5.308, 6.73, 22.011], [1.809, 8.204, 23.397], [0.599, 8.349, 16.787], [3.55, 1.808, 23.821], [0.055, 0.367, 22.291], [5.302, 4.2, 21.814], [0.055, 5.616, 22.298], [7.033, 5.027, 20.121], [5.31, 8.203, 23.401], [5.76, 9.952, 17.86], [8.393, 10.035, 18.025], [7.056, 0.366, 22.298], [3.51, 8.119, 19.349], [7.054, 1.805, 23.826], [6.018, 2.594, 18.592], [0.058, 9.499, 23.764], [1.806, 6.729, 22.009], [9.721, 0.627, 14.31], [8.961, 3.882, 19.741], [1.805, 1.48, 22.005], [10.427, 5.408, 19.97], [8.802, 2.952, 23.402], [1.905, 9.385, 19.684], [3.66, 10.476, 20.259], [7.954, 2.537, 16.368], [7.265, 1.278, 17.738], [7.823, 9.434, 12.974], [1.803, 2.951, 23.398], [7.062, 9.499, 23.774], [3.786, 5.278, 19.845], [3.518, 4.962, 16.418], [3.558, 7.06, 23.821], [9.285, 8.67, 14.996], [3.246, 2.763, 19.844], [4.964, 3.59, 19.879], [8.354, 4.351, 15.922], [3.736, 6.742, 17.901], [0.055, 1.805, 23.822], [3.556, 5.616, 22.296], [8.807, 6.73, 22.01], [0.37, 1.473, 18.549], [1.839, 4.171, 19.63], [8.805, 1.482, 22.008], [10.298, 6.56, 18.052], [10.482, 0.105, 20.134], [3.56, 9.502, 23.772], [0.06, 7.057, 23.825], [0.013, 5.346, 16.305], [8.788, 9.148, 19.707], [5.314, 9.45, 21.816], [5.306, 1.478, 22.012], [7.038, 8.016, 19.944], [8.809, 8.203, 23.398], [7.055, 5.615, 22.299], [0.127, 8.119, 19.423], [10.327, 0.556, 16.748], [3.555, 0.366, 22.295], [7.046, 4.248, 23.775], [1.812, 9.451, 21.811], [6.155, 8.146, 15.254], [5.302, 2.954, 23.4], [6.992, 0.115, 20.194], [0.28, 2.897, 20.065], [5.324, 9.403, 19.738], [8.797, 4.202, 21.817], [7.06, 7.056, 23.826], [1.803, 4.2, 21.815], [6.992, 8.698, 16.863], [0.048, 4.248, 23.771], [3.551, 4.251, 23.772], [5.761, 6.952, 17.845], [6.536, 5.03, 15.751], [1.859, 0.213, 18.32], [4.977, 1.843, 11.779], [1.806, 5.84, 18.194], [8.816, 2.115, 18.789], [9.093, 8.058, 13.103], [7.195, 1.71, 13.589], [2.238, 0.591, 12.279], [4.874, 5.135, 15.127], [4.376, 8.35, 14.937], [7.175, 6.413, 18.894], [3.925, 2.816, 12.811], [1.69, 10.161, 14.764], [5.368, 7.117, 12.032], [0.193, 9.692, 15.669], [7.976, 0.314, 14.156], [3.413, 1.772, 14.251], [3.486, 7.972, 16.49], [8.657, 5.029, 18.067], [4.738, 4.542, 13.271], [8.456, 7.5, 17.871], [1.678, 4.627, 16.604], [1.349, 3.221, 17.781]]}, "structure_after_r2SCAN": {"cell_angstrom": [10.5, 10.5, 29.0], "elements": "O Si O O Si O O O Si O O O Si Si O O Si O O Si Si Si O O O O O O O Si Si O O Si O Si Si O Si O O O O O O O Si O O Si O Si O Si O Si O O O Si O O O Si O O Si Si O O O O O O Hf O O Hf O Hf O Hf O O Hf O O O O O O Hf O O Hf Hf O O Hf O Hf O O O O O O Hf Hf Hf O Hf O Hf Hf O Hf O O O O Hf O O O Hf Hf O O Hf O O O Hf O O Hf O O O Hf O O O O O O O O Ga O O Ga Ga Ga Ga O O W W O O O O O Ga O", "tags": "11101001111001111000000001101101110011010000100011111010011010010000101122212222121121212211212111112211211111222112112211221221122212111222122111111111111111111111111", "positions_angstrom": [[0.862, 7.182, 10.214], [0.45, 8.571, 10.922], [5.922, 6.095, 9.103], [5.727, 4.44, 7.262], [4.372, 6.129, 12.672], [9.86, 3.636, 5.862], [4.069, 10.345, 7.6], [7.319, 7.934, 10.314], [3.063, 0.357, 13.696], [6.924, 3.869, 9.655], [2.966, 5.928, 11.922], [3.89, 1.062, 5.258], [5.192, 7.603, 6.046], [5.992, 1.002, 10.849], [0.213, 8.428, 12.523], [3.153, 5.966, 9.156], [1.538, 6.086, 9.243], [2.062, 2.992, 5.611], [9.553, 6.292, 6.02], [6.739, 4.906, 8.419], [4.602, 10.347, 6.055], [10.162, 10.208, 6.488], [0.714, 2.523, 7.798], [4.682, 3.587, 5.174], [3.867, 2.398, 7.516], [4.193, 9.718, 13.761], [9.233, 4.076, 14.088], [0.279, 1.008, 5.69], [9.045, 2.467, 9.154], [8.432, 8.593, 9.325], [3.622, 2.554, 5.897], [1.267, 4.719, 10.075], [2.478, 3.376, 12.012], [5.83, 8.316, 10.871], [6.201, 0.14, 6.223], [4.479, 6.776, 8.89], [1.794, 4.75, 11.63], [0.62, 1.376, 10.23], [4.22, 1.172, 8.542], [3.132, 1.084, 9.726], [7.399, 4.626, 5.286], [4.439, 8.884, 5.348], [8.222, 4.952, 7.733], [5.248, 6.187, 5.251], [5.643, 1.234, 9.262], [1.017, 6.368, 7.727], [5.783, 4.693, 5.669], [9.318, 7.638, 8.356], [0.502, 5.115, 12.521], [9.403, 4.857, 12.685], [5.855, 9.905, 11.206], [1.961, 0.582, 10.692], [1.67, 9.513, 10.478], [8.778, 4.847, 6.186], [7.451, 0.158, 15.804], [7.301, 9.563, 6.725], [8.658, 9.953, 5.947], [8.648, 6.298, 12.86], [4.266, 6.683, 14.218], [10.303, 7.266, 7.111], [7.503, 1.597, 10.962], [10.142, 0.188, 8.042], [4.367, 7.405, 7.416], [8.092, 2.985, 10.357], [7.586, 9.566, 8.328], [0.325, 8.695, 6.457], [10.347, 1.604, 8.809], [0.586, 2.57, 6.182], [8.828, 3.932, 11.463], [6.732, 8.081, 6.323], [9.541, 9.178, 10.346], [4.604, 8.088, 9.844], [9.226, 9.47, 21.755], [5.726, 6.748, 21.954], [2.227, 8.222, 23.34], [0.776, 8.372, 16.635], [3.968, 1.826, 23.764], [0.473, 0.385, 22.234], [5.719, 4.218, 21.758], [0.473, 5.634, 22.241], [7.447, 5.069, 20.088], [5.728, 8.221, 23.345], [6.242, 9.923, 17.829], [8.86, 10.098, 17.931], [7.474, 0.384, 22.241], [3.932, 8.159, 19.301], [7.472, 1.823, 23.769], [6.423, 2.618, 18.598], [0.476, 9.517, 23.707], [2.224, 6.747, 21.952], [9.933, 0.525, 14.2], [9.364, 3.938, 19.676], [2.223, 1.498, 21.948], [10.829, 5.441, 19.912], [9.22, 2.97, 23.345], [2.322, 9.434, 19.62], [4.084, 10.507, 20.204], [8.27, 2.565, 16.365], [7.631, 1.284, 17.741], [7.868, 9.414, 12.962], [2.22, 2.969, 23.341], [7.479, 9.517, 23.717], [4.17, 5.337, 19.82], [3.901, 4.982, 16.389], [3.976, 7.077, 23.764], [9.228, 8.74, 15.134], [3.651, 2.817, 19.793], [5.359, 3.649, 19.827], [8.657, 4.36, 15.902], [4.131, 6.779, 17.849], [0.473, 1.822, 23.765], [3.974, 5.634, 22.239], [9.225, 6.748, 21.953], [0.751, 1.518, 18.509], [2.234, 4.214, 19.572], [9.223, 1.5, 21.952], [10.692, 6.627, 17.956], [10.893, 0.14, 20.088], [3.978, 9.52, 23.716], [0.477, 7.075, 23.768], [0.398, 5.372, 16.259], [9.18, 9.185, 19.623], [5.731, 9.468, 21.759], [5.724, 1.496, 21.955], [7.427, 8.037, 19.955], [9.227, 8.221, 23.342], [7.473, 5.633, 22.242], [0.571, 8.172, 19.328], [10.742, 0.657, 16.638], [3.973, 0.384, 22.238], [7.464, 4.266, 23.719], [2.23, 9.469, 21.754], [6.38, 8.185, 15.23], [5.72, 2.972, 23.344], [7.434, 0.14, 20.122], [0.686, 2.937, 20.021], [5.735, 9.393, 19.673], [9.215, 4.22, 21.761], [7.478, 7.074, 23.77], [2.221, 4.218, 21.758], [7.46, 8.727, 16.686], [0.466, 4.266, 23.715], [3.969, 4.269, 23.716], [6.15, 6.95, 17.801], [6.861, 5.074, 15.653], [2.238, 0.254, 18.255], [5.049, 1.85, 11.794], [2.2, 5.892, 18.148], [9.217, 2.168, 18.743], [9.076, 8.0, 13.192], [7.411, 1.725, 13.526], [2.358, 0.631, 12.266], [5.191, 5.186, 15.046], [4.604, 8.411, 14.913], [7.559, 6.466, 18.864], [4.005, 2.86, 12.797], [1.878, 10.109, 14.665], [5.446, 7.154, 12.013], [0.363, 9.765, 15.573], [8.143, 0.312, 14.097], [3.529, 1.804, 14.247], [3.769, 8.04, 16.496], [9.024, 5.091, 18.005], [4.872, 4.581, 13.226], [8.848, 7.579, 17.925], [2.067, 4.672, 16.57], [1.736, 3.261, 17.741]]}, "run_times": ["melt and quench of 2 cells with the learned potential PET-MAD, 64 runs (167 atoms): 2,090 to 6,713 s each on 4 vCPUs (AMD EPYC, Intel Xeon).", "r²SCAN relaxation, 127 runs (167 atoms): 114 to 1,337 s each on 16 vCPUs (AMD EPYC, Intel Xeon).", "HSE06 single point, 4 runs (167 atoms): 432 to 1,443 s each on 16 vCPUs (AMD EPYC, Intel Xeon)."]}